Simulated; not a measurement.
{"formula": "SrI2", "space_group": "Pbca", "property": "relaxed structure and formation energy", "method": {"name": "r²SCAN+rVV10", "program": "our DFT code", "known_error": "On compounds with a large volume per atom in our tests, it missed measured formation enthalpies by 0.06 eV per atom and volumes by 1.7% on average. Its competing phases and elements may have used any of our builds. Put on one zero, their energies agreed within 0.13 meV per atom in nine of ten, but about one magnetic run in fifty ended in another state."}, "notes": ["A learned potential took the relaxation's first steps, and DFT finished it. No distortion of lower symmetry was looked for, except any that an order of spins or orbitals brings, so the crystal may be unstable against one.", "The values with spin–orbit coupling rest on a further run, with no atom moved. All the others leave it out. In our tests on six compounds, our DFT code and VASP differed by 0.01 eV per atom on average in the coupling's effect on the formation energy.", "The hull is built from a list of measured and predicted phases of these elements, in the same method. Most of those were relaxed by a learned potential and then loosely by DFT, which in a few left the potential's cell as it was.", "A label such as I1 counts that element's sites, in the structure's order.", "The gap of a halide in r²SCAN+rVV10 is typically 25 to 35% too narrow, by our tests.", "With spin–orbit coupling a gap in r²SCAN+rVV10 is usually too narrow, so it needn't be nearer the real one than the gap without."], "caution": "Some of these results are doubtful; see the notes after them.", "structure": {"cell": {"a": 7.89, "b": 15.143, "c": 8.273}, "sites": [["Sr", "8c", 0.222, 0.109, 0.0521], ["I", "8c", 0.0069, 0.0365, 0.7298], ["I", "8c", 0.168, 0.7008, 0.3962]], "relaxed_in": "r²SCAN+rVV10", "before_relaxation": {"source": "a measured one from the Crystallography Open Database", "space_group": "Pbca", "cell": {"a": 7.896, "b": 15.268, "c": 8.251}, "sites": [["Sr", "8c", 0.2236, 0.1105, 0.0495], ["I", "8c", 0.0054, 0.0341, 0.7318], ["I", "8c", 0.163, 0.702, 0.3923]]}}, "values": {"formation_energy_eV_per_atom": -1.941, "energy_above_hull_meV_per_atom": 0, "cohesive_energy_eV_per_atom": 3.56, "band_gap_eV": 4.42, "gap_is_direct": false, "least_direct_gap_eV": 4.43, "density_g_per_cm3": 4.59, "volume_Å3_per_atom": 41.18, "magnetic_order": "none", "formation_energy_with_spin_orbit_eV_per_atom": -1.922, "band_gap_with_spin_orbit_eV": 4.1, "least_direct_gap_with_spin_orbit_eV": 4.14, "dimensions_of_bonding": 3, "is_polar": false, "nearest_neighbours_Å": {"Sr–I": 3.27}, "neighbours": {"Sr": "7 I at 3.27 to 3.42 Å", "I1": "4 Sr at 3.35 to 3.42 Å", "I2": "3 Sr (1 at 3.27, 1 at 3.28 and 1 at 3.40 Å)"}, "lowest_mixture_of_other_formulas": [{"formula": "SrI3", "space_group": "P-1", "share_of_atoms": 0.889, "formation_energy_eV_per_atom": -1.406, "structure_is_from": "Alexandria"}, {"formula": "Sr", "share_of_atoms": 0.111}], "energy_above_that_mixture_meV_per_atom": -691}, "measured": ["Measured at an unlisted temperature: a = 7.896 Å, b = 15.268 Å and c = 8.251 Å (Hodorowicz and Eick, Journal of Solid State Chemistry 46, 313, 1983; COD 1535466). The relaxed volume is 0.6% smaller. In the measured cell, the relaxed fractional coordinates put every atom within 0.06 Å of its measured place.", "The measured enthalpy of formation is −1.94 eV per atom, taken here to be of the form with space group Pbca (quoted by Glasser and Sheppard, Inorganic Chemistry, 2016).", "The measured melting point is 811 K (quoted by Seko et al., arXiv:1310.1546, 2013).", "The measured quadrupole coupling of its I atoms is 214 MHz, for ¹²⁷I, the larger of two sites, by nuclear magnetic resonance, on a powder (quoted by Faucher, thesis, 2016).", "A measured enthalpy of formation is usually for about 298 K, and from the elements in their standard states. It includes zero-point motion and the heat that the compound and its elements take up from 0 K, which a calculated formation energy leaves out.", "Measured: cohesive energy 234.3 kcal/mol (298 K).", "Measured: cohesive energy 3.23 eV per atom (heats of formation).", "Measured: density 4.55 g/cm³.", "Measured: density 4549 kg/m³, or 4.549 g/cm³ (298 K).", "Measured: formation enthalpy -135.5 kcal/mol (298 K).", "Measured: formation enthalpy -563.1 kJ/mol, or -1.945 eV/atom (298 K).", "Measured: volume 41.18 Å³/atom (diffraction).", "Measured: volume 41.45 Å³/atom (diffraction)."], "notes_on_the_results": {"notes": ["Through its 7 I, Sr shares edges with 6 Sr, and corners with 6 Sr.", "The formation energy is relative to fcc Sr (ferromagnetic in r²SCAN+rVV10, unlike the real metal; the moments lower that metal by about 8 meV per Sr atom) and solid I₂.", "Another structure of this formula, a measured one (COD 1530301) in space group Pnma, lies 3 meV per atom below the crystal, which counts as a tie, and its volume is about 3% larger.", "No moments survive from a start with parallel spins.", "The band gap is indirect, from Γ to a point near k = (0, 0, 0.3). At their nearest, the two edges' k-points lie 0.22 Å⁻¹ apart. The least direct gap lies at a point near k = (0, 0, 0.26). Here k is in the reciprocal axes of the conventional cell.", "Its band edges weren't searched for again with spin–orbit coupling, so its gap with that may be too wide."]}, "run_times": {"relaxation_and_ground_state": ["Our DFT code, r²SCAN+rVV10 single point, 2 runs (24 atoms, 8 k-points): 26 s (spin-polarised) and 34 s on 4 vCPUs.", "Our DFT code, r²SCAN+rVV10 relaxation (24 atoms, 8 k-points, 5 steps): 70 s on 4 vCPUs (Intel Xeon).", "Our DFT code, r²SCAN+rVV10 relaxation (24 atoms, 48 k-points, 2 steps): 12 s on 16 vCPUs (AMD EPYC).", "Our DFT code, r²SCAN+rVV10 single point with band energies, 3 runs (24 atoms, 12 k-points): from 26 s (bands at 8 k-points) to 3.6 min (bands at 51 k-points) on 4 vCPUs (Intel Xeon), summing to 5.4 min.", "Our DFT code, r²SCAN+rVV10+SOC single point with band energies (24 atoms, 8 k-points, bands at 12 k-points): 42 s on 16 vCPUs (AMD EPYC).", "Together these used 45 vCPU-minutes."]}}